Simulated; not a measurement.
{"formula": "LiFeF6", "space_group": "P4_2nm", "property": "band gap", "method": {"name": "HSE06, without phonons or spin–orbit coupling", "program": "dft", "known_error": "In our tests on 44 magnetic insulators of 3d metals, HSE06 missed the measured gap, mostly an edge of absorption, by 0.7 eV on average, and was usually too wide."}, "notes": ["The least direct gap is taken within one spin.", "Excitations within a partly filled d shell can absorb light far below this gap.", "The remaining notes are on the crystal's structure and ground state.", "r²SCAN+U can choose the wrong magnetic order, or give one to a crystal that really has none."], "caution": "The crystal's structure or ground state is in some doubt; see the notes after the results.", "structure": {"cell": {"a": 4.669, "c": 8.422}, "sites": [["Li", "2a", 0, 0, 0], ["Fe", "2a", 0, 0, 0.3539], ["F", "4c", 0.1816, 0.1816, 0.2016], ["F", "4c", 0.1904, 0.1904, 0.4992], ["F", "4c", 0.2341, 0.2341, 0.8544]], "relaxed_in": "r²SCAN+U (U = 2.5 eV on Fe)", "starting_structure": "a calculated one from the Materials Project"}, "values": {"band_gap_eV": 3.68, "gap_type": "between opposite spins", "valence_top_at": "Γ", "conduction_bottom_at": "M", "least_direct_gap_eV": 3.87, "least_direct_gap_at": "Γ", "sizes_of_the_largest_moments_within_atomic_spheres_μB": {"Fe": 2.54}}, "ground_state": {"method": "r²SCAN+U", "program": "dft", "energy_above_hull_meV_per_atom": 9, "band_gap_eV": 2.23, "magnetic_order": "ferromagnetic", "kind_of_order_is_decided_in_this_method": false}, "notes_on_the_results": {"notes": ["The valence top is in the minority spin, and the conduction bottom in the other.", "The remaining notes are on the crystal's structure and ground state.", "The crystal lies 9 meV per atom above another structure of this formula, one built by analogy with a form of LiMnF₆, in space group R-3.", "The magnetic order is undecided, since the lowest states are too close to rank with confidence.", "The gap depends on the order: in r²SCAN+U and on the same k-points, another state, with opposed spins and no net moment, has a gap that is 0.10 eV wider."]}, "run_times": {"this_property": ["HSE06 single point with band energies (16 atoms, 75 k-points, bands at 6 k-points, spin-polarised): 34 s on 16 vCPUs (AMD EPYC)."]}}